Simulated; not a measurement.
{"formula": "SrAg4Au2", "space_group": "Cmmm", "property": "relaxed structure and formation energy", "method": {"name": "r²SCAN", "program": "dft", "known_error": "On alloys and other crystals with few anions or none in our tests, it missed measured formation enthalpies by 0.05 eV per atom and volumes by 1.5% on average. Its competing phases and elements may have used any of our builds. Put on one zero, their energies agreed within 0.13 meV per atom in nine of ten, but about one magnetic run in fifty ended in another state."}, "notes": ["A learned potential took the relaxation's first steps, and DFT finished it. No distortion of lower symmetry was looked for, except any that an order of spins or orbitals brings, so the crystal may be unstable against one.", "The values with spin–orbit coupling rest on a further run, with no atom moved. All the others leave it out.", "The hull is built from a list of measured and predicted phases of these elements, in the same method. Most of those were relaxed by a learned potential and then loosely by DFT, which in a few left the potential's cell as it was.", "In our tests the cohesive energies of 22 transition metals missed by 0.4 eV per atom on average, and a compound carries its elements' errors in proportion.", "The states at the Fermi level are averaged over about 0.1 eV.", "A label such as Ag1 counts that element's sites, in the structure's order.", "The formation energy is relative to fcc Sr (ferromagnetic in r²SCAN, unlike the real metal; the moments lower that metal by about 8 meV per Sr atom), fcc Ag and fcc Au.", "Our list of phases has no other structure of this formula, so none was compared."], "values": {"formation_energy_eV_per_atom": -0.301, "energy_above_hull_meV_per_atom": 39, "cohesive_energy_eV_per_atom": 3.17, "band_gap_eV": 0.0, "states_at_fermi_level_per_eV_per_atom": 0.31, "unenhanced_sommerfeld_coefficient_mJ_per_K2_per_mol_of_atoms": 0.74, "density_g_per_cm3": 10.29, "volume_Å3_per_atom": 21.05, "magnetic_order": "none", "formation_energy_with_spin_orbit_eV_per_atom": -0.301, "band_gap_with_spin_orbit_eV": 0.0, "states_at_fermi_level_with_spin_orbit_per_eV_per_atom": 0.33, "dimensions_of_bonding": 3, "is_polar": false, "nearest_neighbours_Å": {"Au–Au": 2.71, "Ag–Au": 2.82, "Sr–Au": 3.24}, "neighbours": {"Sr": "8 Au at 3.24 Å", "Ag1": "2 Au at 2.82 Å and 8 Ag (4 at 2.89 and 4 at 2.94 Å)", "Ag2": "2 Au at 2.82 Å and 8 Ag (4 at 2.89 and 4 at 2.94 Å)", "Au": "1 Au at 2.71 Å, 4 Ag at 2.82 Å and 4 Sr at 3.24 Å"}, "shortest_distances_of_other_pairs_Å": {"Sr–Ag": 3.87}, "lowest_mixture_of_other_formulas": [{"formula": "Ag", "share_of_atoms": 0.571}, {"formula": "SrAu2", "space_group": "Imma", "share_of_atoms": 0.429, "formation_energy_eV_per_atom": -0.793, "structure_is_from": "the Materials Project"}], "energy_above_that_mixture_meV_per_atom": 39}, "structure": {"cell": {"a": 4.156, "b": 17.061, "c": 4.156}, "sites": [["Sr", "2a", 0, 0, 0], ["Ag", "4i", 0, 0.309, 0], ["Ag", "4j", 0, 0.1911, 0.5], ["Au", "4j", 0, 0.4205, 0.5]], "relaxed_in": "r²SCAN", "before_relaxation": {"source": "a calculated one from the Alexandria database", "space_group": "Cmmm", "cell": {"a": 4.232, "b": 17.043, "c": 4.232}, "sites": [["Sr", "2a", 0, 0, 0], ["Ag", "4i", 0, 0.3091, 0], ["Ag", "4j", 0, 0.1911, 0.5], ["Au", "4j", 0, 0.4203, 0.5]]}}, "notes_on_the_results": {"notes": ["No lower state came from starting with parallel spins."]}, "run_times": {"relaxation_and_ground_state": ["The learned potential PET-MAD, first guess at the structure, which DFT may not use (7 atoms): 13 s on 4 vCPUs (AMD EPYC).", "r²SCAN single point, 5 runs (7 atoms): from 11 s (280 k-points, light settings) to 21 s (576 k-points) on 4 vCPUs (AMD EPYC), summing to 82 s.", "r²SCAN relaxation, 2 runs (7 atoms): 11 s (270 k-points, 6 steps) and 17 s (576 k-points, 5 steps) on 16 vCPUs (AMD EPYC).", "r²SCAN single point with band energies (7 atoms, 320 k-points, bands at 281 k-points): 15 s on 16 vCPUs (AMD EPYC).", "r²SCAN single point with density of states (7 atoms, 189 k-points, 1,512-point k-mesh for the density of states): 8 s on 16 vCPUs (AMD EPYC).", "r²SCAN+SOC single point with density of states (7 atoms, 189 k-points, 1,512-point k-mesh for the density of states): 30 s on 16 vCPUs (AMD EPYC).", "Together these used 28 vCPU-minutes."]}}